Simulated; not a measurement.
{"formula": "K4CdBr6", "space_group": "R-3c", "property": "large polarons", "method": {"name": "r²SCAN+rVV10, by Fröhlich's model and Feynman's solution of it, from the band masses, the Born charges and the vibrations at Γ, with the response to a field in r²SCAN", "program": "dft", "known_error": "In our tests on six simple semiconductors and halides, the electrons' coupling lay within 20% of the value that follows from measurements in five (listed by Devreese, arXiv:cond-mat/0004497) and was half of it in CuCl (whose measured phonon we took from memory), and holes, edges of d or f bands and compounds of Pb, Bi or Po weren't tested."}, "notes": ["Spin–orbit coupling is left out. Where an edge is made of the levels of Br, other than s levels, it can change that carrier's mass severalfold, and the other values change with the mass.", "Masses are in electron masses, at the polar phonons' energy from each band edge, and α is the Fröhlich coupling. The model leaves out short-range forces, which can trap a carrier whatever its α.", "Here k is in the reciprocal vectors of the cell that is given.", "The remaining notes are on the crystal's structure and ground state.", "The gap of a halide in r²SCAN+rVV10 is typically 25 to 35% too narrow, by our tests."], "values": {"electron_frohlich_coupling": 3.27, "electron_polaron_binding_meV": 68, "electron_polaron_mass_m_e": 0.9, "hole_frohlich_coupling": 7.72, "hole_polaron_binding_meV": null, "hole_polaron_mass_m_e": null, "mean_longitudinal_polar_phonon_meV": 20}, "structure": {"cell": {"a": 12.6, "c": 15.493}, "sites": [["K", "6a", 0, 0, 0.25], ["K", "18e", 0.3823, 0, 0.25], ["Cd", "6b", 0, 0, 0], ["Br", "36f", 0.0344, 0.1955, 0.396]], "relaxed_in": "r²SCAN+rVV10", "starting_structure": "a calculated one from the Materials Cloud three-dimensional crystals database, as copied in the data set Massive Atomic Diversity"}, "ground_state": {"method": "r²SCAN+rVV10", "program": "dft", "energy_above_hull_meV_per_atom": 0, "magnetic_order": "none"}, "notes_on_the_results": {"notes": ["ε∞ is 2.87 and ε₀ is 6.25, and 1/ε∞ − 1/ε₀, as a mean over directions, is 0.188. The longitudinal polar modes that screen most lie between 15 and 22 meV.", "Electrons, at Γ: the conductivity mass is 0.44, and α uses ⟨√m⟩² = 0.44. Summed over the polar modes, α is 3.27, and with a mean phonon of 20 meV the length √(ħ/2mω) is 20.9 Å. The polaron is bound by 67.8 meV, and its mass is 0.90.", "Holes, at the zone-boundary point k = (0, 0.5, 1): the conductivity mass is 1.9, and α uses ⟨√m⟩² = 2.5. Summed over the polar modes, α is 7.72, and with a mean phonon of 20 meV the length √(ħ/2mω) is 8.8 Å. The polaron is bound by 184 meV, and its mass is 110. With the band's anisotropy, the coupling adds to the polaron's mass, to first order, as α = 10.53 would in a round band. By direction and band, the masses run from about 0.89 to 11 or more, so one mass stands for them only roughly. The polaron's binding and mass count as no value, since so strongly coupled a carrier may well trap itself and hop, which a large polaron's model doesn't describe. The conductivity mass and the polaron's mass are unsure, since they depend on how the band is interpolated and averaged between the calculated directions.", "Each band within 0.12 eV of an edge is calculated out to 0.4 Å⁻¹ from it, and interpolated smoothly between the calculated directions. The conductivity mass is from the carriers' mean squared speed in those bands, by Boltzmann's weights. Their kT is set to two fifths of the phonons' energy, so that a parabolic band's current would be carried at that energy.", "For the coupling and the range of masses, a band is taken as a parabola in each direction, which understates α and the polaron's mass where it flattens further out. Where it doesn't reach the phonons' energy, the parabola is fitted where it comes nearest to that, and is rough. In the coupling, a split-off band counts by its Boltzmann factor at 300 K, or is left out if it's over 0.04 eV away and flat in some direction. A polaron's mass is the conductivity mass times the factor that Feynman's whole solution gives for the ellipsoid that best fits its band."]}, "run_times": {"this_property": ["r²SCAN+rVV10 finite-difference Γ-point phonons with their ground state (22 atoms, 3×3×3 k-mesh): 90 s on 16 vCPUs (AMD EPYC).", "r²SCAN DFPT permittivity and Born charges with their ground state (22 atoms, 3×3×3 k-mesh, further k-points of its own for the field's response): 22 s on 16 vCPUs (AMD EPYC).", "r²SCAN+rVV10 single point with band energies, 2 runs (22 atoms, 3×3×3 k-mesh): 19 s (bands at 56 k-points) and 28 s (bands at 105 k-points) on 16 vCPUs (AMD EPYC).", "Together these used 42 vCPU-minutes."]}}